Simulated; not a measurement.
{"formula": "C14H12Br4", "space_group": "P-1", "property": "refractive index and optical absorption", "method": {"name": "r²SCAN+rVV10 by independent particles, moved to HSE06's gap, without excitons, local fields, phonons or spin–orbit coupling", "program": "dft", "known_error": "In our tests on three crystals of molecules or rare-gas atoms the refractive index was 6 to 9% too high, partly because their relaxed cells are denser than the measured ones."}, "notes": ["Local fields, which are strong in a molecule or a molecular ion, would lower the index most along its bonds, and can halve the birefringence.", "The onsets rest on HSE06's gap, which is too narrow in such crystals, and leave out excitons, which lower a real edge and so take back much of that error, or reverse it. In our two tests, that gap lay 0.3 and 0.4 eV above the measured edge of absorption.", "Coordinates of k are in the reciprocal axes of the conventional cell.", "The remaining notes are on the crystal's structure and ground state.", "In a crystal of molecules, the gap in r²SCAN+rVV10 was typically 35 to 45% narrower than by G₀W₀ in our tests."], "structure": {"cell": {"a": 6.591, "b": 7.123, "c": 8.695, "alpha": 84.59, "beta": 77.98, "gamma": 64.51}, "sites": [["C", "2i", 0.0172, 0.091, 0.4745], ["C", "2i", 0.0918, 0.7864, 0.6465], ["C", "2i", 0.1579, 0.143, 0.5479], ["C", "2i", 0.2304, 0.8383, 0.7159], ["C", "2i", 0.2639, 0.021, 0.6655], ["C", "2i", 0.3432, 0.7025, 0.841], ["C", "2i", 0.4086, 0.0836, 0.7392], ["H", "2i", 0.0661, 0.6472, 0.6851], ["H", "2i", 0.1843, 0.2816, 0.5089], ["H", "2i", 0.2561, 0.6086, 0.8988], ["H", "2i", 0.3757, 0.7814, 0.9276], ["H", "2i", 0.4422, 0.0447, 0.2274], ["H", "2i", 0.4577, 0.198, 0.6702], ["Br", "2i", 0.2323, 0.2269, 0.9431], ["Br", "2i", 0.3464, 0.51, 0.2517]], "relaxed_in": "r²SCAN+rVV10", "starting_structure": "a measured one from the Crystallography Open Database"}, "values": {"refractive_index_at_long_wavelengths": 1.93, "electronic_permittivity": 3.73, "refractive_index_at_589_nm": 2.03, "refractive_index_at_589_nm_by_polarisation": {"at 48° from a": 1.81, "at 14° from b": 1.93, "at 37° from c": 2.32}, "birefringence_at_long_wavelengths": 0.382, "birefringence_at_589_nm": 0.512, "abbe_number": 11, "onset_of_direct_absorption_at_1_per_μm_eV": 3.45, "onset_above_band_gap_eV": 0.31, "onset_of_direct_absorption_at_10_per_μm_eV": 3.51, "direct_absorption_at_589_nm_per_μm": 0, "efficiency_of_an_ideal_solar_cell_0.5_μm_thick_by_direct_absorption_percent": 1.3}, "ground_state": {"method": "r²SCAN+rVV10", "program": "dft", "energy_above_hull_meV_per_atom": 108, "magnetic_order": "none"}, "notes_on_the_results": {"notes": ["Every transition is moved up by 0.65 eV, which makes the least direct gap 3.45 eV, as in HSE06. The band gap in HSE06 is 3.15 eV, and without phonons nothing is absorbed between the two.", "The transition across r²SCAN+rVV10's least direct gap, at the zone-boundary point k = (0.5, 0, 0.5), is weak: its Kane energy 2|p|²/m is 0.92 eV, as a mean over polarisations. The first transition at that point whose mean Kane energy is 1 eV or more lies 0.56 eV higher. But absorption is strong just above that gap, so the transition across the least direct gap doesn't describe the edge.", "Some polarisation reaches 1 per μm at 3.45 eV, and at 3.74 eV all of them do, a spread of 0.29 eV. The first polarisation lies at 33° from c and the last at 52° from c, 78° apart.", "Up to 10 eV, the mean ε₂, smoothed by 0.1 eV, has peaks of 8.0 at 4.1 eV, 1.1 at 5.3 eV and 2.2 at 8.1 eV.", "Sunlight (AM1.5G) offers 1.2 mA/cm² above the band gap of 3.15 eV, of which a film 500 nm thick on a mirror, with no reflection at its front, absorbs 0.5 by direct transitions. With only the radiative loss of a perfect absorber with that gap, a film's efficiency would be 1.3%. With so indirect a gap a real film also absorbs with a phonon's help, as silicon does, and could be far more efficient."]}, "run_times": {"this_property": ["HSE06 single point with band energies (30 atoms, 40 k-points, bands at 5 k-points): 19 s on 32 vCPUs (AMD EPYC).", "r²SCAN+rVV10 single point with independent-particle optics (30 atoms, 60 k-points, 130 bands, k·p interpolation between the k-points): 36 s on 16 vCPUs (AMD EPYC).", "r²SCAN+rVV10 single point with independent-particle optics (30 atoms, 60 k-points, 1 k-point for the optics, 45 empty bands): 20 s on 16 vCPUs (AMD EPYC).", "Together these used 25 vCPU-minutes."]}}